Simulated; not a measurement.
{"formula": "PbO", "space_group": "P4/nmm", "property": "point defect", "of": {"defect": "N on O's site"}, "method": {"name": "HSE06 supercell at one k-point, with the atoms relaxed from where r²SCAN+rVV10 left them after a search in PBEsol, and corrected for its size, with r²SCAN+rVV10's changes of energy in a larger supercell of 100 atoms", "program": "VASP 6.6.1, with our DFT code for the band gap and the permittivities, and pydefect 0.10.1 for the correction", "known_error": "Only two deep acceptors' levels were checked, which were 0.06 and 0.13 eV deeper than measured; those tests had no larger supercell and no relaxation in the hybrid."}, "notes": ["Charges from +1 to −1 were calculated, in a supercell of 48 atoms whose images lie 10.2 Å apart. There, at one mean-value k-point, away from Γ, VASP relaxed eight defect structures with PBEsol, and then, with r²SCAN+rVV10, the best at each charge that the defect held. A relaxation stops, often at its first step in the second functional, once it is predicted to gain under 4 meV more in the first or 8 meV in the second, and that gain is counted. One that runs out of steps may have up to 50 meV left. The size correction (after Kumagai and Oba) uses a static permittivity of 8.5 to 19.5 by axis.", "Only the nearest neighbours are listed, so longer bonds may be left out.", "The remaining notes are on the crystal's structure and ground state.", "The gap in r²SCAN+rVV10 is typically 20 to 30% too narrow, by our tests."], "values": {"host_band_gap_eV": 1.96, "stable_charges": [0, -1], "further_charges_may_be_stable": true, "transition_levels": [{"charges": "0/-1", "above_valence_band_eV": 0.59, "below_conduction_band_eV": 1.37}], "capture_of_a_carrier": {"charge_before": 0, "captures": "electron", "zero_phonon_line_eV": 1.37, "relaxation_energy_eV": 0.36, "mean_phonon_energy_meV": 37, "huang_rhys_factor": 9.6, "classical_barrier_to_nonradiative_capture_eV": 0.72, "emission_peak_if_radiative_eV": 1.01, "emission_width_at_300_K_eV": 0.35}}, "structure": {"origin_choice": 2, "cell": {"a": 3.979, "c": 5.012}, "sites": [["Pb", "2c", 0.25, 0.25, 0.2363], ["O", "2a", 0.75, 0.25, 0]], "relaxed_in": "r²SCAN+rVV10", "starting_structure": "a measured one from the Crystallography Open Database"}, "ground_state": {"method": "r²SCAN+rVV10", "program": "our DFT code", "energy_above_hull_meV_per_atom": 0, "magnetic_order": "none"}, "notes_on_the_results": {"notes": ["VASP then relaxed the perfect cell and three of the defect's structures in HSE06, on the same lattice but without dispersion forces. The perfect cell's atoms moved by up to 0.02 Å, which gained 0.07 eV, and the defect's structures were given the same moves beforehand. The valence-band top is the perfect cell's highest level, moved by r²SCAN's step from its k-point to the true top. The gap of 1.96 eV is HSE06's by our DFT code on r²SCAN's structure, plus the 0.07 eV by which relaxing widened it at the cell's k-point. These values leave out spin–orbit coupling, which narrows the ground state's gap by 0.05 eV.", "With r²SCAN+rVV10, VASP also relaxed the states that are stable or nearly so in a larger supercell, of 100 atoms whose images lie 12.9 Å apart, and corrected them likewise. That changed their energies by −0.01 eV at −1. HSE06 wasn't run in that cell, and its energies at those charges are given the same changes.", "As the Fermi level rises through the gap, the defect's charge goes from 0 to −1. (0/−1) lies 0.59 eV above the valence-band top and 1.37 eV below the conduction-band bottom. No positive state was found to be stable in the gap.", "Counting from the valence-band top, the study from r²SCAN+rVV10's energies, in HSE06's gap of 1.89 eV on r²SCAN's structure, has (0/−1) not settled.", "At a charge of −1, it has 4 Pb at 2.25 Å and 3 O at 2.89 Å, where O had 4 Pb at 2.31 Å and 3 O at 2.81 Å. At a charge of 0, with one unpaired electron and 45% of the atoms' spin on one N, it has 4 Pb at 2.28 Å and 3 O at 2.89 Å, where O had 4 Pb at 2.31 Å and 3 O at 2.81 Å.", "The defect's own relaxation in HSE06 gained 0.01 eV at 0 and 0.01 eV at −1. At a charge of 0 the hybrid started from a structure that may spread the hole too far in so polar a crystal, so its level may be deeper.", "At a charge of 0 the defect can capture an electron from the conduction-band bottom, which frees 1.37 eV. The atoms then move, by 2.6 amu^½ Å in mass-weighted distance, and give 0.36 eV to phonons, so the emission peaks at 1.01 eV. Of that relaxation, 0.19 eV is the correction for the cell's size, mostly for the ions' polarisation beyond it. The motion and its forces are only those within the cell. By the forces that set off that motion, the phonons' mean energy is 37 meV, and so the Huang–Rhys factor is 9.6. That makes the band 0.27 eV wide at half its height in the cold, and 0.35 eV at 300 K. The two states' parabolas cross 0.72 eV up, which is the classical barrier to capture without light. Any error in HSE06's gap passes into these energies. Stiff modes rule the phonons' mean energy, so the Huang–Rhys factor is a lower bound. In our one test, HSE06 put the emission of C in GaN 0.6 eV too low.", "These further numbers aren't settled. A state at a charge of +1 isn't counted, since a carrier is held only weakly or loosely, and a distortion that wasn't calculated might trap it. If it is counted, then by HSE06's own states, at +1, 0 and −1, (+1/0) lies 0.05 eV above the valence-band top."]}, "run_times": {"this_property": ["Our DFT code, r²SCAN single point, 2 runs (4 atoms): 4 s (108 k-points) and 4 s (490 k-points) on 4 vCPUs (Intel Xeon).", "Our DFT code, r²SCAN single point with band energies, 3 runs (4 atoms): from 3 s (108 k-points, bands at 89 k-points) to 5 s (216 k-points, bands at 4 k-points) on 4 vCPUs, summing to 12 s.", "Our DFT code, HSE06 single point with band energies (4 atoms, 108 k-points, bands at 1 k-point): 11 s on 16 vCPUs (AMD EPYC).", "Our DFT code, r²SCAN DFPT Γ-point phonons, permittivity and Born charges with their ground state (4 atoms, 192 k-points, further k-points of its own for the field's response): 22 s on 4 vCPUs (AMD EPYC).", "pydefect, finite-size charge corrections, 17 runs: 2 to 5 s each on 4 vCPUs (AMD EPYC), summing to 53 s.", "Its runs, timed or not, include those on the perfect crystal, and the semilocal search for the defect's structures."]}}